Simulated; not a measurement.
{"formula": "CsSn2Cl5", "space_group": "I4/mcm", "property": "Seebeck coefficient against doping and temperature", "of": {"carriers": "electrons"}, "method": {"name": "Boltzmann equation at a constant relaxation time, on HSE06's bands with spin–orbit coupling, as our own script fitted them to its levels and r²SCAN's", "program": "The DFT code and BoltzTraP2 26.3.1", "known_error": "In our only tests with gaps over 1 eV in r²SCAN, on three oxides and TiCoSb, whose gaps reach 2.2 eV, it fell short of all 14 measured coefficients, typically by a third."}, "notes": ["BoltzTraP2 interpolated the bands from 230 k-points that symmetry leaves distinct, and misses further points near the edges by about 1 meV.", "Each mass is that of one parabolic band with as many electrons and the same conductivity or Seebeck coefficient.", "While one sign of carrier conducts, the coefficient depends on how the relaxation time changes with energy, and not on its length. The second set of values has scattering in proportion to the density of states, which in doped crystals missed measurements by more, nearly always falling short, and sometimes had the wrong sign.", "Doping only moves the Fermi level in the static crystal's bands, which is crude at 10²¹ per cm³. Phonon drag and polarons are left out, and whether the crystal can be so doped or so heated isn't calculated.", "The remaining notes are on the crystal's structure and ground state.", "The gap of a halide in r²SCAN+rVV10 is typically 25 to 35% too narrow, by our tests."], "caution": "Some of these results are doubtful; see the notes after them.", "values": {"net_doping_per_cm3": [1e+18, 1e+19, 1e+20, 1e+21], "seebeck_coefficient_microvolt_per_K": {"300 K": [-512, -315, -131, -88], "600 K": [-634, -437, -252, -123], "900 K": [-710, -512, -319, -149]}, "seebeck_coefficient_with_scattering_by_density_of_states_microvolt_per_K": {"300 K": [-480, -283, -93, -24], "600 K": [-559, -361, -169, -67], "900 K": [-628, -430, -239, -107]}, "seebeck_coefficient_by_axis_microvolt_per_K": {"a": {"300 K": [-512, -315, -131, -88], "600 K": [-634, -437, -252, -123], "900 K": [-710, -512, -319, -149]}, "c": {"300 K": [-457, -264, -151, -81], "600 K": [-681, -486, -313, -124], "900 K": [-751, -554, -359, -166]}}, "conductivity_over_relaxation_time_1e18_per_ohm_m_s": {"300 K": [0.048, 0.48, 4.4, 29], "600 K": [0.038, 0.38, 3.6, 28], "900 K": [0.032, 0.32, 3.1, 27]}, "conductivity_over_relaxation_time_by_axis_1e18_per_ohm_m_s": {"a": {"300 K": [0.072, 0.72, 6.6, 44], "600 K": [0.057, 0.57, 5.4, 42], "900 K": [0.048, 0.48, 4.7, 41]}, "c": {"300 K": [0.00021, 0.002, 0.012, 0.27], "600 K": [0.00017, 0.0017, 0.017, 0.2], "900 K": [0.00018, 0.0018, 0.018, 0.19]}}, "fermi_level_above_the_conduction_band_bottom_eV": {"300 K": [-0.1, -0.03, 0.05, 0.19], "600 K": [-0.25, -0.13, 0.0, 0.17], "900 K": [-0.44, -0.26, -0.08, 0.15]}, "conductivity_mass_in_electron_masses": {"300 K": [0.58, 0.59, 0.64, 0.96], "600 K": [0.74, 0.75, 0.79, 0.99], "900 K": [0.88, 0.88, 0.9, 1.0]}, "seebeck_mass_in_electron_masses": {"300 K": [1.2, 1.1, 1.1, 3.1], "600 K": [1.5, 1.5, 1.6, 2.3], "900 K": [1.8, 1.8, 1.8, 2.0]}, "highest_power_factor_over_relaxation_time_1e10_W_per_m_K2_s": {"300 K": 23, "600 K": 43, "900 K": 60}, "doping_at_that_power_factor_per_cm3": {"300 K": 1e+21, "600 K": 9e+20, "900 K": 9e+20}, "seebeck_coefficient_at_that_power_factor_microvolt_per_K": {"300 K": -90, "600 K": -130, "900 K": -157}, "with_a_coefficient_of_at_least_100_microvolt_per_K": {"highest_power_factor_over_relaxation_time_1e10_W_per_m_K2_s": {"300 K": 7.7}, "doping_at_that_power_factor_per_cm3": {"300 K": 7e+19}, "seebeck_coefficient_at_that_power_factor_microvolt_per_K": {"300 K": -161}}, "gap_of_these_bands_eV": 3.78}, "structure": {"cell": {"a": 8.067, "c": 14.77}, "sites": [["Cs", "4a", 0, 0, 0.25], ["Sn", "8h", 0.1788, 0.6788, 0], ["Cl", "4c", 0, 0, 0], ["Cl", "16l", 0.1643, 0.6643, 0.3738]], "relaxed_in": "r²SCAN+rVV10", "starting_structure": "a measured one from the Crystallography Open Database"}, "ground_state": {"method": "r²SCAN+rVV10", "program": "dft", "energy_above_hull_meV_per_atom": 0, "magnetic_order": "none"}, "notes_on_the_results": {"notes": ["The bands are r²SCAN's, corrected by a fit to HSE06's own levels at 34 k-points. Near the edges the fit misses a point that is left out of it by about 1 meV, on average.", "The bands have a gap of 3.78 eV, against a gap of 3.23 eV in r²SCAN with spin–orbit coupling.", "Within 0.3 eV of their bottom, the conduction bands have minima at the zone-boundary point k = (0, 0, 1) (one valley) and at the zone-boundary point k = (0, 0, 1) (one valley, 0.29 eV higher). Here k is in the reciprocal axes of the conventional cell. Valleys with a barrier of under 15 meV between them count as one.", "The values without an axis are for grains of all orientations side by side. It can conduct under 5% as well along c as it does at best, so the coefficient there is of little use.", "The highest power factor is sought among the dopings of 10¹⁷ to 10²¹ per cm³ that give the coefficient the carriers' own sign, and leave the Fermi level within 0.5 eV of the gap. At 300 K its coefficient is under 100 μV/K in size, so the carriers' own conduction of heat would leave a poor thermoelectric."]}, "run_times": {"this_property": ["r²SCAN single point, 2 runs (16 atoms): 7 s (3×3×3 k-mesh) and 10 s (75 k-points) on 4 vCPUs (AMD EPYC).", "r²SCAN single point with band energies (16 atoms, 3×3×3 k-mesh, bands at 39 k-points): 9 s on 16 vCPUs (AMD EPYC).", "r²SCAN single point with band energies, 2 runs (16 atoms, 3×3×3 k-mesh): 9 s (bands at 6 k-points) and 17 s (bands at 26 k-points) on 4 vCPUs (AMD EPYC).", "r²SCAN+SOC single point with band energies, 6 runs (16 atoms, 3×3×3 k-mesh): from 11 s (bands at 4 k-points) to 70 s (bands at 92 k-points) on 16 vCPUs (AMD EPYC), summing to 3.9 min.", "Gaussian-process model of a hybrid's correction to the bands, 3 runs: 1 s each on 4 vCPUs (Intel Xeon), summing to 3 s.", "HSE06+SOC single point with band energies, 2 runs (16 atoms, 2×2×2 k-mesh, light settings): 71 s (bands at 12 k-points) and 85 s (bands at 18 k-points) on 32 vCPUs (AMD EPYC).", "BoltzTraP2, band interpolation and Boltzmann transport (16 atoms, 8 bands, 230 irreducible k-points): 4 s on 4 vCPUs (Intel Xeon).", "BoltzTraP2, band interpolation and search for valleys (16 atoms, 8 bands, 230 irreducible k-points): 2 s on 4 vCPUs (Intel Xeon).", "Together these used 2.5 vCPU-hours."]}}